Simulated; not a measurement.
{"material": "amorphous Hf₆₃Si₂₅La₁₂ oxide", "family": "amorphous high-κ oxides", "design": {"base": "Hf", "second": "Si", "second_percent": 25, "third": "La", "third_percent": 12, "fourth": null, "fourth_percent": 0, "nitrogen": 0}, "nominal_atomic_percent": {"Hf": 21.43, "La": 4.08, "O": 65.99, "Si": 8.5}, "method": "One cell of this glass, which learned potentials quenched from the melt and DFT then relaxed. One cell's values scatter about the glass's. Springs kept the hot anions from pairing. So fast a quench leaves more disorder than a real glass has, and the composition may really crystallise or unmix. VASP then calculated the cells in r²SCAN+rVV10 at one k-point, without spin. A cell counts as relaxed if no force is over 0.15 eV/Å. A learned potential proposes how the ions follow a strain or a field, and directions in which it slides are pinned. That can leave one cell's modulus a fifth too high. The moduli are Voigt's averages, an upper bound. Neighbours are counted within 1.32 times the cation's usual distance to its three nearest anions, and their means are over the cations. The mean bond length averages each kind of bond's median. The formation energy is from the elements' crystals and molecules, whose runs had their own cutoff and k-meshes, with no correction. The electrons' responses are plain r²SCAN's. The spectrum is of independent electrons on a finer mesh, with the empty bands raised by HSE06's shift. Tauc's line is fitted where α is 30,000 to 200,000 per cm, and no gap is given where it ends well below the cells' lowest transitions. The index is at 633 nm, from ε∞ in a finite field, with that spectrum's dispersion.", "check_against_measurements": {"summary": "Against measurements on dense films and bulk glasses of oxides and oxynitrides, this method's mean error, and its root-mean-square error in a change, were: density 1% low and 5% (45 cases); Young's modulus 18% low and 21% (29 cases); index 1% high and 3% (34 cases); dielectric constant κ 3% low and 37% (76 cases); Tauc gap 13% low and 23% (31 cases, and 1 with no value). Over amorphous materials of all sorts, they were 1% high and 2% for 50 bond lengths, and 1% high and 13% for 53 coordination numbers. No formation energy or thermal conductivity was compared.", "properties": {"density": {"bar": "met", "least_change_taken_as_resolved": "12%"}, "Young's modulus": {"bar": "missed, with an error in a change of 21% (23% among films), against a bar of 11% and 64% for predicting no change", "least_change_taken_as_resolved": "26%"}, "refractive index": {"bar": "missed, with an error in a change of 4.1% among films, against a bar of 3.5% and 19% for predicting no change", "least_change_taken_as_resolved": "7%"}, "dielectric constant κ": {"bar": "missed, with an error in a change of 37% (45% among films), against a bar of 15% and 90% for predicting no change", "least_change_taken_as_resolved": "57%"}, "Tauc gap": {"bar": "missed, with an error in a change of 23%, against a bar of 9% and 39% for predicting no change", "least_change_taken_as_resolved": "26%"}, "mean bond length": {"bar": "missed, with an error in a change of 2.7% among films, against a bar of 2% and 22% for predicting no change", "least_change_taken_as_resolved": "4%"}, "mean coordination number": {"bar": "missed, with an error in a change of 13% (15% among films), against a bar of 10% and 69% for predicting no change", "least_change_taken_as_resolved": "17%"}}}, "atoms_in_the_cell": {"Hf": 21, "La": 4, "O": 64, "Si": 8}, "density_g_per_cm3": 7.343, "youngs_modulus_gpa": 105.016, "mean_coordination": 5.848, "mean_bond_length_angstrom": 2.089, "formation_energy_ev_per_atom": -3.552, "static_dielectric_constant": 16.319, "refractive_index": 1.952, "tauc_gap_ev": 5.705, "bulk_modulus_gpa": 104.963, "shear_modulus_gpa": 39.384, "electronic_dielectric_constant": 3.717, "hse06_gap_between_levels_at_gamma_ev": 5.556, "failures": [], "structure_from_the_learned_potential": {"cubic_cell_side_angstrom": 10.786, "positions_angstrom": {"Hf": [[0.774, 2.745, 4.35], [7.702, 4.184, 6.171], [5.221, 6.903, 5.424], [5.265, 8.184, 0.602], [1.954, 6.375, 5.634], [9.906, 8.785, 4.695], [4.831, 9.884, 6.575], [0.903, 3.656, 7.395], [10.054, 9.368, 8.35], [2.185, 1.123, 9.015], [9.99, 6.403, 7.412], [9.956, 5.829, 3.191], [4.344, 4.101, 7.62], [7.63, 5.748, 10.753], [7.088, 7.558, 8.08], [8.746, 0.769, 2.907], [0.385, 10.248, 1.093], [2.663, 8.496, 3.169], [8.197, 10.689, 10.245], [5.695, 2.202, 4.511], [1.802, 10.025, 6.162]], "La": [[5.343, 2.326, 1.012], [2.466, 7.327, 9.091], [1.048, 3.444, 0.715], [8.988, 1.126, 6.412]], "O": [[9.15, 0.485, 8.626], [1.116, 10.357, 8.339], [0.308, 2.135, 6.35], [6.075, 8.82, 5.164], [2.143, 8.081, 6.829], [9.648, 4.462, 6.874], [0.067, 4.091, 2.916], [8.288, 10.236, 4.713], [4.327, 8.737, 2.188], [4.196, 1.526, 3.178], [1.579, 4.309, 5.393], [3.484, 9.598, 4.979], [8.159, 3.954, 10.076], [10.479, 9.981, 6.29], [8.923, 8.037, 6.823], [3.832, 5.277, 9.233], [1.211, 6.69, 2.804], [1.415, 5.832, 0.103], [10.613, 6.651, 5.23], [9.344, 0.638, 0.996], [1.198, 5.678, 7.55], [3.271, 0.132, 7.324], [10.07, 9.535, 10.407], [8.296, 2.625, 2.238], [6.209, 6.584, 3.717], [2.209, 10.442, 2.479], [7.057, 7.339, 1.305], [0.875, 2.786, 9.203], [10.108, 9.855, 2.876], [6.765, 5.961, 6.544], [8.2, 5.163, 1.941], [6.138, 10.141, 0.075], [4.118, 9.077, 9.851], [2.046, 1.042, 4.772], [8.445, 4.655, 4.267], [1.112, 8.827, 4.525], [6.117, 3.614, 3.069], [5.712, 3.425, 8.914], [3.971, 6.618, 0.579], [8.681, 7.468, 3.611], [8.482, 6.221, 8.811], [6.89, 9.157, 2.875], [1.792, 2.226, 2.617], [9.983, 1.591, 4.142], [6.679, 0.708, 3.202], [6.233, 6.978, 9.78], [5.836, 4.749, 0.398], [3.488, 3.81, 0.63], [3.811, 5.712, 6.49], [1.407, 0.886, 0.099], [5.5, 3.537, 6.012], [5.798, 10.529, 8.261], [3.426, 6.981, 4.362], [7.605, 2.476, 5.056], [7.082, 1.644, 10.143], [7.821, 2.804, 7.695], [10.027, 6.617, 1.266], [4.07, 0.958, 9.986], [0.117, 7.615, 8.73], [5.91, 0.379, 5.437], [2.846, 2.85, 7.68], [5.187, 7.978, 7.272], [8.014, 9.021, 9.05], [1.44, 8.406, 1.007]], "Si": [[0.842, 6.881, 1.182], [7.248, 2.962, 9.196], [7.727, 3.949, 2.918], [7.198, 7.563, 2.919], [4.273, 5.125, 0.026], [2.664, 0.991, 3.256], [5.013, 10.45, 9.657], [6.682, 10.094, 4.24]]}}, "structure_relaxed_by_dft": {"cubic_cell_side_angstrom": 10.788, "positions_angstrom": {"Hf": [[0.793, 2.73, 4.351], [7.69, 4.179, 6.176], [5.21, 6.9, 5.457], [5.277, 8.182, 0.607], [1.963, 6.344, 5.685], [9.918, 8.783, 4.689], [4.843, 9.893, 6.608], [0.886, 3.647, 7.4], [10.027, 9.368, 8.337], [2.181, 1.118, 9.01], [9.999, 6.402, 7.401], [9.951, 5.832, 3.156], [4.348, 4.09, 7.647], [7.711, 5.792, 10.781], [7.091, 7.55, 8.08], [8.737, 0.763, 2.905], [0.363, 10.225, 1.06], [2.723, 8.505, 3.27], [8.195, 10.704, 10.23], [5.672, 2.202, 4.525], [1.782, 10.022, 6.183]], "La": [[5.393, 2.337, 1.026], [2.465, 7.335, 9.13], [1.095, 3.447, 0.705], [9.01, 1.146, 6.401]], "O": [[9.153, 0.501, 8.61], [1.102, 10.359, 8.316], [0.343, 2.097, 6.349], [6.1, 8.82, 5.209], [2.155, 8.078, 6.833], [9.658, 4.447, 6.875], [0.112, 4.115, 2.936], [8.297, 10.249, 4.723], [4.345, 8.731, 2.208], [4.187, 1.492, 3.186], [1.598, 4.281, 5.425], [3.505, 9.556, 4.981], [8.194, 3.989, 10.081], [10.47, 9.979, 6.285], [8.925, 8.027, 6.806], [3.855, 5.283, 9.243], [1.107, 6.831, 2.706], [1.39, 5.791, 0.09], [10.637, 6.642, 5.218], [9.345, 0.631, 0.998], [1.196, 5.666, 7.575], [3.264, 0.131, 7.323], [9.986, 9.534, 10.388], [8.259, 2.618, 2.234], [6.202, 6.591, 3.753], [2.196, 10.394, 2.454], [7.054, 7.343, 1.336], [0.877, 2.78, 9.21], [10.12, 9.852, 2.874], [6.757, 5.958, 6.559], [8.197, 5.162, 1.978], [6.145, 10.162, 0.083], [4.124, 9.086, 9.862], [2.029, 0.982, 4.751], [8.462, 4.654, 4.286], [1.12, 8.833, 4.542], [6.106, 3.619, 3.1], [5.739, 3.452, 8.924], [3.987, 6.624, 0.576], [8.691, 7.466, 3.609], [8.513, 6.242, 8.814], [6.898, 9.168, 2.906], [1.786, 2.193, 2.609], [9.976, 1.627, 4.119], [6.672, 0.719, 3.221], [6.282, 7.005, 9.808], [5.884, 4.77, 0.413], [3.532, 3.808, 0.634], [3.815, 5.706, 6.526], [1.393, 0.857, 0.08], [5.503, 3.539, 6.029], [5.783, 10.569, 8.274], [3.408, 6.922, 4.374], [7.59, 2.482, 5.053], [7.104, 1.672, 10.152], [7.837, 2.811, 7.701], [9.943, 6.58, 1.155], [4.062, 0.973, 10.004], [0.125, 7.63, 8.704], [5.909, 0.382, 5.457], [2.847, 2.842, 7.705], [5.179, 7.983, 7.29], [7.986, 9.062, 8.985], [1.339, 8.4, 0.712]], "Si": [[0.759, 6.911, 1.072], [7.277, 2.993, 9.208], [7.72, 3.945, 2.948], [7.194, 7.568, 2.949], [4.319, 5.129, 0.033], [2.654, 0.948, 3.232], [5.007, 10.467, 9.68], [6.68, 10.105, 4.268]]}}, "run_times": ["melt and quench on the learned potential PET-MAD-S 1.6 (with VASP's single points, to correct its pressure), 6 runs (97 to 103 atoms): 9,818 to 14,248 s each on 4 vCPUs (AMD EPYC).", "r²SCAN+rVV10 relaxation in VASP, 6 runs (97 to 103 atoms): 316 to 1,368 s each on 16 vCPUs (AMD EPYC, Intel Xeon).", "r²SCAN response to a field in VASP, 4 runs (97 to 103 atoms): 1,852 to 3,188 s each on 16 vCPUs (AMD EPYC, Intel Xeon).", "r²SCAN+rVV10 force constants in VASP, 4 runs (97 to 103 atoms): 749 to 930 s each on 16 vCPUs (AMD EPYC, Intel Xeon).", "r²SCAN+rVV10 elastic constants in VASP, 6 runs (97 to 103 atoms): 1,078 to 3,733 s each on 16 vCPUs (AMD EPYC, Intel Xeon).", "HSE06 levels in VASP, 4 runs (97 to 103 atoms): 248 to 325 s each on 16 vCPUs (AMD EPYC, Intel Xeon).", "r²SCAN optical spectrum in VASP, 4 runs (97 to 103 atoms): 629 to 1,526 s each on 16 vCPUs (AMD EPYC, Intel Xeon)."]}